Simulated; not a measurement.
{"film": "amorphous InGaZnO₄ of low density (4.75 g/cm³)", "defect": "one added F", "series": "Added F atoms in amorphous InGaZnO₄ of low density (4.75 g/cm³), from site to site", "method": "Plane-wave PAW DFT in our DFT code, at the one k-point (¼, ¼, ¼) and at the film's own fixed lattice. r²SCAN found the structures, with the middle of a smooth cutoff at 330 eV in the searches and then at 540 eV. HSE06, DD-PBE0 and HISS are single points at those structures, at 510 eV. DD-PBE0 has 1/ε∞ = 0.337 of exact exchange, by the film's calculated ε∞, and HISS is a double range-separated hybrid. An even number of electrons was relaxed without spin, and then tested for a lower magnetic state in r²SCAN, but not in the hybrids. \"HSE06, relaxed\" is no single point, but has each structure converged again in HSE06. At each charge DFT relaxed starting structures about the site. Where a first round of those gave a form of the wanted sort, with an even number of electrons, a learned potential proposed more. The lowest form of that sort was taken, which needn't be the lowest in the cell. Where hops were searched, it then settled, step by step, into any lower minimum that it reaches with its charge kept, either over less than 0.2 eV or, if that minimum is no hop away, by a way no higher than its lowest hop. The film wasn't annealed about it. Only the ion F⁻ was searched, between the film's atoms or in the place of an O that it pushes out. The first starts lay within about 3.5 Å of the chosen O, and were followed wherever they relaxed to. A formation energy has the Fermi level at the same method's conduction edge, counts F from ½F₂ at rest, and has Kumagai and Oba's correction for a charge's images. The edges are from a 2×2×2 mesh through Γ. Electrons that spread over more than a quarter of the atoms are the band's, and give no value. Atoms' charges and spins, lengths and harmonic wavenumbers are r²SCAN's, the last with all but the defect's own atoms held. A free energy adds the ideal gases, those atoms' modes and an O₂'s spin states, less the chosen O's three modes for each O of the film that those atoms include or replace, and no other change in the film's vibrations or edges. To see whether the glass itself had relaxed, each of r²SCAN's forms was undone and relaxed, which can miss a gain. A form one hop away wasn't, and may include one. It's the end of a hop that was recorded, and others may end lower. In, Ga and Zn count as bonded to O, F or N within 2.65, 2.35 and 2.5 Å, and to Cl within 0.35 more. Two anions are bonded within 2.1 Å, or 2.3 with Cl. A metal's count of O leaves out an added O₂. Its bond to O is broken or made if it passes that length by 0.15 Å on both sides. Coordinates are in Å from the middle of the defect's anions, or from the O that has most of a lone hole, as are a form's distances to the chosen site and to other forms. The film's change leaves out any atom that is added or taken out, with its bonds.", "film's_making": "The film is modelled by 8 cubic, periodic and stoichiometric cells of 168 atoms, with no surface and no hydrogen of their own. A learned potential cooled each from a melt, at 10 K/ps from 1,900 to 700 K, in a swollen box that it then released, which left it less dense, with wider voids. r²SCAN relaxed the cells to zero pressure, though a cube keeps a shear stress of about 1 GPa, and aged them: it put a vacancy (neutral, and +2) or a proton at each O, or a hydride beside each metal atom, relaxed, undid that and relaxed again, and kept any form that was over 0.04 eV lower with no O–O or metal–metal bond. A wider search can still find lower ones. A sputtered or ALD film isn't made so, and its structure may differ.", "known_errors": "At 30 sites of ten such defects in three compositions, r²SCAN's search was repeated with up to twice the starts and other random shakes. Of their 55 forms, 51 kept their energy within 0.05 eV. The other four differed by 0.3 to 0.5 eV (20 to 35% of r²SCAN's mean gap), two each way, so a search can miss a lower form. In cells four times as large, relaxed again in r²SCAN at the lower cutoff and with no new search, 55 formation energies moved by 0.13 eV, and 39 levels by 0.12 (root mean squares; both about 9% of that gap). Those of charged added O, of two holes and of two trapped electrons moved by up to 0.5. At the same structures, 16 r²SCAN levels differed in VASP by 0.04 eV, and 47 formation energies by 0.08 (root mean squares; 3 and 6% of that gap).", "lab_check": "No energy or level of this defect in an amorphous film was compared with a measurement, so those and their trends with composition are unchecked. In crystals, the enthalpies of making ZnF₂ and GaF₃ from their metals' oxides and F₂, with O₂ given off, were compared with measured ones, at 298 K and with r²SCAN's harmonic modes. HSE06's were 2.5% off (0.05 eV for each F; a root mean square), within our bar of 0.2 eV, r²SCAN's and DD-PBE0's 3%, and HISS's 6%. HSE06's gap of amorphous InGaZnO₄ is 21% under measured ones, and DD-PBE0's and HISS's are 8 to 9% over.", "cell": {"atoms": "In24 Ga24 Zn24 O96", "side_Å": 13.65, "film's_density_g/cm³": 4.75}, "site": "cell 3, site 119, an O that was chosen at random, apart from its cell's others", "cell's_gap_eV": {"r²SCAN": 1.5, "HSE06": 2.6, "DD-PBE0": 4.14, "HISS": 3.46, "HSE06, relaxed": 2.64}, "calculated_static_permittivity_in_the_correction": 8.0, "charges": [{"charge": "−1", "starting_structures": "45", "it_is": "a fluoride ion", "its_anions": [{"atom": "F", "its_metals_(and_how_many_O_each_has)": "Ga at 2.06 Å (4 O), In at 2.18 Å (5 O)", "Bader_charge_e": -0.8}], "from_the_chosen_site_Å": 5.06, "film's_change": {"furthest_move": "O by 0.49 Å", "bonds_made": "1 Zn–O"}, "atoms_within_3.5_Å_xyz": "F 0.00 0.00 0.00; Ga 0.72 1.80 -0.70; In 0.48 -0.78 1.97; O 2.39 0.77 -0.76; O -0.07 2.65 0.75; O -0.44 1.71 -2.18; O 1.95 -1.85 0.81; In 2.26 -1.28 -1.21; O -1.31 -1.93 2.02; O 2.05 0.62 2.28; O -2.86 0.37 1.24; Zn -2.75 -1.47 0.78; O -0.33 0.88 3.17; O 0.85 -2.66 -2.03", "its_own_atoms'_wavenumbers_cm⁻¹": [339, 265, 196], "formation_energy_eV": {"r²SCAN": -3.38, "HSE06": -3.33, "DD-PBE0": -4.02, "HISS": -3.84, "HSE06, relaxed": -3.36}, "of_which_the_images'_correction_in_r²SCAN_eV": 0.17, "to_add_for_a_free_energy_eV": {"against": "1 bar of F₂", "100 °C": 0.32, "250 °C": 0.44}}], "note_on_the_runs": "A run of rough relaxations has up to four, with the time of all and the steps of the longest.", "run_times": ["rough r²SCAN relaxations of a search, in our DFT code, 13 runs (168 to 169 atoms): 116 to 1,785 s each on 4 vCPUs (AMD EPYC, Intel Xeon).", "relaxations with a learned potential, and not DFT (169 atoms): 6 s on one shared H100.", "r²SCAN relaxation and single point, in our DFT code, 2 runs (168 to 169 atoms): 203 to 251 s each on 8 vCPUs (AMD EPYC).", "single points in HSE06, DD-PBE0, HISS, with the search for lower states, in our DFT code (169 atoms): 67 s on one H100.", "HSE06 relaxation and single point, in our DFT code (169 atoms): 24 s on one H100.", "r²SCAN force constants by finite differences, in our DFT code, 2 runs (168 to 169 atoms): 302 to 671 s each on 8 vCPUs (AMD EPYC, Intel Xeon).", "the molecule F₂ in each method, with its modes, in our DFT code (2 atoms): 210 s on 8 vCPUs (Intel Xeon).", "rough r²SCAN relaxations of a search, in our DFT code (168 atoms): 65 s on 8 vCPUs (AMD EPYC).", "single points in HSE06, DD-PBE0, HISS, with the search for lower states, in our DFT code (168 atoms): 40 s on one H200.", "HSE06 relaxation and single point, in our DFT code (168 atoms): 25 s on one H200.", "single points in r²SCAN, HSE06, DD-PBE0, HISS, with the search for lower states, in our DFT code (168 atoms): 146 s on one H200.", "single points in HSE06, with the search for lower states, in our DFT code (168 atoms): 39 s on one H200."]}